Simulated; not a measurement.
{"formula": "C17H10Br2O4S", "space_group": "P-1", "property": "band gap", "method": {"name": "HSE06, without phonons or spin–orbit coupling, but for the values that name the coupling", "program": "dft", "known_error": ""}, "notes": ["Coordinates of k are in the reciprocal axes of the conventional cell."], "structure": {"cell": {"a": 6.786, "b": 10.221, "c": 11.558, "alpha": 89.95, "beta": 99.71, "gamma": 97.39}, "sites": [["C", "2i", 0.0144, 0.2092, 0.4775], ["C", "2i", 0.0396, 0.121, 0.3821], ["C", "2i", 0.0792, 0.9508, 0.1999], ["C", "2i", 0.0882, 0.9833, 0.8102], ["C", "2i", 0.1048, 0.8981, 0.7195], ["C", "2i", 0.1135, 0.5929, 0.3636], ["C", "2i", 0.1673, 0.7253, 0.548], ["C", "2i", 0.2094, 0.0548, 0.3907], ["C", "2i", 0.2184, 0.6298, 0.4701], ["C", "2i", 0.2278, 0.972, 0.3002], ["C", "2i", 0.2322, 0.6066, 0.0797], ["C", "2i", 0.2963, 0.7518, 0.652], ["C", "2i", 0.3308, 0.5585, 0.1834], ["C", "2i", 0.3435, 0.676, 0.0038], ["C", "2i", 0.3482, 0.3517, 0.8626], ["C", "2i", 0.4478, 0.3044, 0.966], ["C", "2i", 0.46, 0.4204, 0.7869], ["H", "2i", -0.0193, 0.6352, 0.3244], ["H", "2i", 0.0693, 0.589, 0.0568], ["H", "2i", 0.0962, 0.8845, 0.1301], ["H", "2i", 0.2059, 0.9969, 0.8868], ["H", "2i", 0.1854, 0.3342, 0.8415], ["H", "2i", 0.268, 0.7113, 0.9221], ["H", "2i", 0.3234, 0.0713, 0.4688], ["H", "2i", 0.3533, 0.5845, 0.5023], ["H", "2i", 0.385, 0.4562, 0.705], ["H", "2i", 0.4342, 0.7075, 0.6752], ["O", "2i", 0.0059, 0.4051, 0.2104], ["O", "2i", 0.1362, 0.225, 0.5697], ["O", "2i", 0.2713, 0.8339, 0.7354], ["O", "2i", 0.3221, 0.3977, 0.3568], ["S", "2i", 0.1876, 0.4724, 0.2806], ["Br", "2i", 0.2925, 0.2102, 0.0684], ["Br", "2i", 0.4604, 0.8853, 0.3117]], "relaxed_in": "r²SCAN+rVV10", "starting_structure": "a measured one from the Crystallography Open Database"}, "values": {"band_gap_eV": 3.74, "gap_type": "direct", "valence_top_at": "zone-boundary point k = (0.5, 0, −0.5)", "conduction_bottom_at": "zone-boundary point k = (0.5, 0, −0.5)", "least_direct_gap_eV": 3.74, "band_gap_with_spin_orbit_eV": 3.74}, "ground_state": {"method": "r²SCAN+rVV10", "program": "dft", "energy_above_hull_meV_per_atom": 307, "band_gap_eV": 3.0, "magnetic_order": "none"}, "notes_on_the_results": {"notes": ["The conduction bands are as low at the zone-boundary point k = (0, 0.5, 0), to within 0.01 eV.", "Spin–orbit coupling doesn't change the gap in r²SCAN on this structure, and so is taken not to change HSE06's.", "The remaining notes are on the crystal's structure and ground state.", "Its volume ends 6% smaller than in the measured structure from which it began. The calculation leaves out thermal and zero-point expansion."]}, "run_times": {"this_property": ["HSE06 single point with band energies (68 atoms, 12 k-points, bands at 6 k-points): 42 s on 32 vCPUs (Intel Xeon).", "r²SCAN single point, 2 runs (68 atoms): 13 s (16 k-points) and 37 s (60 k-points) on 16 vCPUs (Intel Xeon).", "r²SCAN single point with band energies, 3 runs (68 atoms, 16 k-points): from 21 s (bands at 68 k-points) to 28 s (bands at 15 k-points) on 16 vCPUs, summing to 76 s.", "r²SCAN+SOC single point with band energies (68 atoms, 16 k-points, with a search for the band edges over many further k-points): 59 s on 16 vCPUs (Intel Xeon).", "Together these used 72 vCPU-minutes.", "Of these, the runs added for a study of the band edges with spin–orbit coupling (methods run: r²SCAN, r²SCAN+SOC) used 49 vCPU-minutes.", "A calculation may also rest on runs that weren't added for it."]}}